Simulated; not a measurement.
{"formula": "LaOBr", "space_group": "P4/nmm", "property": "relaxed structure and ground state", "method": {"name": "BLYP", "program": "dft", "in_general": "The crystal is relaxed with density functional theory in a plane-wave PAW code, using BLYP, a GGA functional, with spin. DFT starts from a learned potential's guess (PET-MAD or PET-OMat) where that lies near the starting structure, and from the starting structure too where the guess goes far. A few collinear magnetic orders are tried wherever a moment survives, and the relaxation keeps the starting symmetry unless such an order lowers it. All this is at 0 K, for perfectly ordered crystals, without zero-point energy, spin–orbit coupling, a Hubbard U or long-range dispersion forces."}, "values": {"volume_Å3_per_atom": 38.15, "density_g_per_cm3": 3.41, "formation_energy_eV_per_atom": -3.098, "band_gap_eV": 3.98, "least_direct_gap_eV": 3.98, "magnetic_order": "none"}, "structure": {"origin_choice": 2, "cell": {"a": 4.137, "c": 13.375}, "sites": [["La", "2c", 0.25, 0.25, 0.0928], ["O", "2a", 0.75, 0.25, 0], ["Br", "2c", 0.25, 0.25, 0.7796]], "relaxed_in": "BLYP", "starting_structure": "a measured one from the Crystallography Open Database", "before_relaxation": {"space_group": "P4/nmm", "origin_choice": 2, "cell": {"a": 4.159, "c": 7.392}, "sites": [["La", "2c", 0.25, 0.25, 0.1622], ["O", "2a", 0.75, 0.25, 0], ["Br", "2c", 0.25, 0.25, 0.6349]]}}, "measured": ["The calculation began from the structure of COD 1530049 (Haeuseler and Jung, Materials Research Bulletin 21, 1291, 1986)."], "notes_on_the_results": {"notes": ["Relaxed LaOBr: space group P4/nmm, 6 atoms in the primitive cell, 38.15 Å³ per atom, 3.41 g/cm³", "Neighbours: La has 4 O at 2.41 Å and 4 Br at 3.39 Å. O has 4 La at 2.41 Å. Br has 4 La at 3.39 Å. The shortest La–La distance is 3.84 Å.", "The strongest bonds, judged by their lengths, form layers.", "DFT ends in this structure from a learned potential's guess, which lay near the starting structure.", "Formation energy: −3.098 eV per atom, from double hcp La (space group P6_3/mmc), O₂ molecules and solid Br₂ (space group Cmce).", "Magnetism: no moments survive from a start with parallel spins.", "Band gap (BLYP): 3.98 eV, direct, at Γ."]}, "run_times": {"this_calculation": ["BLYP single point (6 atoms, 64 k-points, spin-polarised): 6 s on 4 vCPUs (Intel Xeon).", "BLYP relaxation, 3 runs (6 atoms): from 5 s (36 k-points, 2 steps) to 26 s (64 k-points, 25 steps) on 4 vCPUs, summing to 37 s.", "BLYP single point with band energies, 2 runs (6 atoms, 36 k-points): 5 s (bands at 5 k-points) and 6 s (bands at 68 k-points) on 4 vCPUs.", "Together these used 3.6 vCPU-minutes."]}}